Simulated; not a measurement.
{"formula": "CuNiSbS3", "space_group": "P2_12_12_1", "property": "point defect", "of": {"defect": "Eu on Sb's site"}, "method": {"name": "HSE06 supercell at one k-point, with the atoms held where r²SCAN left them after a search in PBEsol, and corrected for its size", "program": "VASP 6.6.1, with our DFT code for the band gap and the permittivities, and pydefect 0.10.1 for the correction", "known_error": "Levels of a 4f shell weren't checked against measurement, but in r²SCAN Eu's lay 1.1 and 2.9 eV nearer the valence band, in two crystals, than an empirical model of spectra puts them."}, "notes": ["Charges from +2 to −2 were calculated, in a supercell of 96 atoms whose images lie 12.3 Å apart. There, at one mean-value k-point, away from Γ, VASP relaxed 17 defect structures with PBEsol, and then, with r²SCAN, the best at each charge that the defect held. A relaxation stops, often at its first step in the second functional, once it is predicted to gain under 4 meV more in the first or 8 meV in the second, and that gain is counted. One that runs out of steps may have up to 50 meV left. The size correction (after Kumagai and Oba) uses a static permittivity of 22 to 29 by axis, from our DFT code's perturbation theory with r²SCAN. That functional gives this crystal a direct gap of only 0.50 eV, so the permittivity is a rough one, from a coarse k-mesh that avoids the points of high symmetry.", "Each charge's spin was set by Hund's rule. An electron that might trap itself beside it wasn't sought.", "The remaining notes are on the crystal's structure and ground state.", "r²SCAN puts Cu's and Ag's filled d levels too high, so such a compound's gap is typically 0.6 to 1.1 eV too narrow, and can close."], "caution": "Some of these results are doubtful; see the notes after them.", "structure": {"cell": {"a": 4.907, "b": 7.44, "c": 12.326}, "sites": [["Cu", "4a", 0.0201, 0.1209, 0.4366], ["Ni", "4a", 0.0081, 0.6291, 0.7488], ["Sb", "4a", 0.0458, 0.1275, 0.1331], ["S", "4a", 0.2146, 0.1253, 0.9094], ["S", "4a", 0.223, 0.6296, 0.9075], ["S", "4a", 0.2191, 0.3768, 0.7045]], "relaxed_in": "r²SCAN", "starting_structure": "a calculated one from the Materials Project"}, "values": {"stable_charges": null, "transition_levels": null}, "ground_state": {"method": "r²SCAN", "program": "our DFT code", "energy_above_hull_meV_per_atom": 0, "magnetic_order": "none"}, "notes_on_the_results": {"notes": ["VASP then ran HSE06 on two of the defect's structures and on the perfect cell, with the atoms held. Those are the states that were stable in r²SCAN or might become so, with any other spin that lay lowest in PBEsol but that neither of the two could hold, and the hybrid hasn't tested any other charge. The valence-band top is the perfect cell's highest level, moved by r²SCAN's step from its k-point to the true top, and the gap of 1.4 eV is HSE06's by our DFT code. These values leave out spin–orbit coupling, which narrows the ground state's gap by 0.02 eV.", "Its levels in HSE06 aren't settled, since not every run finished soundly.", "Counting from the valence-band top, the study from r²SCAN's energies, in the same gap, has (0/−1) at 0.81 eV.", "These further numbers aren't settled. HSE06 has only a state at a charge of −1, and so no level."]}, "run_times": {"this_property": ["Our DFT code, r²SCAN single point (24 atoms, 24 k-points): 29 s on 4 vCPUs (AMD EPYC).", "Our DFT code, HSE06 single point with band energies (24 atoms, 54 k-points, bands at 5 k-points): 7.3 min on 32 vCPUs (AMD EPYC).", "Our DFT code, r²SCAN single point with band energies (24 atoms, 48 k-points, bands at 4 k-points): 46 s on 4 vCPUs (AMD EPYC).", "Our DFT code, r²SCAN DFPT permittivity and Born charges with their ground state (24 atoms, 30 k-points): 20 min on 16 vCPUs (AMD EPYC).", "Our DFT code, r²SCAN DFPT Γ-point phonons with their ground state (24 atoms, 30 k-points): 3.2 h on 16 vCPUs (AMD EPYC).", "pydefect, finite-size charge corrections, 18 runs: 2 to 3 s each on 4 vCPUs, summing to 44 s.", "Its runs, timed or not, include those on the perfect crystal, and the semilocal search for the defect's structures."]}}